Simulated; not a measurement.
{"formula": "CrN", "space_group": "Fm-3m", "property": "refractive index and optical absorption", "method": {"name": "r²SCAN by independent particles, moved to HSE06's gap, without excitons, local fields, phonons or spin–orbit coupling", "program": "dft", "known_error": "We have no test on magnets, and in our tests on 54 other crystals with direct gaps over 1.2 eV, it missed the refractive index measured below the gap by 3% on average."}, "notes": ["HSE06 can open a false gap in a magnetic chalcogenide, pnictide or intermetallic compound of V, Cr, Fe, Co or Ni that is really a metal, or make a real gap far too wide: in one of our tests three times the measured one.", "The onsets share the error of HSE06's gap. In our tests on 44 magnetic insulators of 3d metals, HSE06 missed the measured gap, mostly an edge of absorption, by 0.7 eV on average, and was usually too wide.", "The remaining notes are on the crystal's structure and ground state.", "r²SCAN can choose the wrong magnetic order, or give one to a crystal that really has none."], "caution": "Some of these results are doubtful; see the notes after them.", "structure": {"cell": {"a": 4.142}, "sites": [["Cr", "4a", 0, 0, 0], ["N", "4b", 0.5, 0.5, 0.5]], "relaxed_in": "r²SCAN", "starting_structure": "a measured one from the Crystallography Open Database"}, "values": {"refractive_index_at_long_wavelengths": 3.62, "electronic_permittivity": 13.1, "refractive_index_at_589_nm": 4.79, "abbe_number": null, "onset_of_direct_absorption_at_1_per_μm_eV": 1.91, "onset_above_band_gap_eV": 0.44, "onset_of_direct_absorption_at_10_per_μm_eV": 2.11, "direct_absorption_at_589_nm_per_μm": 9.5, "efficiency_of_an_ideal_solar_cell_0.5_μm_thick_by_direct_absorption_percent": 17.9}, "measured": ["The measured electronic permittivity is 15, at room temperature, by far-infrared ellipsometry, on a film (Dinh et al., arXiv:2511.22484, 2025).", "Measured on CrN (Fm-3m): electronic permittivity 15 (film, 300 K, far-infrared ellipsometry).", "Measured on CrN (Fm-3m): refractive index 1.6 (film, at 248 nm).", "Measured on CrN (Fm-3m): refractive index 1.292 (film, at 193 nm)."], "ground_state": {"method": "r²SCAN", "program": "dft", "energy_above_hull_meV_per_atom": 0, "magnetic_order": "antiferromagnetic"}, "notes_on_the_results": {"notes": ["Every transition is moved up by 1.23 eV, which makes the least direct gap 1.87 eV, as in HSE06. The band gap in HSE06 is 1.47 eV, and without phonons nothing is absorbed between the two.", "The transition across r²SCAN's least direct gap is weak: its Kane energy 2|p|²/m is 0.48 eV, as a mean over polarisations. The first transition at that point whose mean Kane energy is 1 eV or more lies 0.60 eV higher.", "Some polarisation reaches 1 per μm at 1.87 eV, and at 2.07 eV all of them do, a spread of 0.20 eV.", "Up to 9 eV, the mean ε₂, smoothed, has peaks of 17 at 2.8 eV and 16 at 4.9 eV.", "Light of 589 nm lies above the direct gap, so the index there is the real part of a complex one, which we haven't tested and which can change fast with the wavelength. The mean index rises by 0.3334 from 656 to 486 nm, for an Abbe number of 11.4, which doesn't count, since the crystal absorbs at or near those wavelengths.", "Sunlight (AM1.5G) offers 30.1 mA/cm² above the band gap of 1.47 eV, of which a film 500 nm thick on a mirror, with no reflection at its front, absorbs 16.8. With only the radiative loss of a perfect absorber with that gap, a film's efficiency would be 17.9%. That counts only direct absorption. With so indirect a gap a real film also absorbs with a phonon's help, as silicon does, and could be far more efficient. That is as uncertain as the absorption near the edge.", "The shift exceeds the gap that it corrects, so the strength of the absorption near the edge is uncertain. Where that absorption is strong, the index is uncertain too, even at long wavelengths. In a magnet one shift for all transitions is crude, and those within an ion's own shell, which colour many such crystals, are missing. Its magnetic order, with its orbitals, has less symmetry than the given structure, and so adds to any difference between polarisations. Domains, or warmth, would average that part out.", "The order of its spins splits polarisations that the given structure makes alike, so the spread of the onsets is unsure, and the birefringence may owe something to that order.", "The remaining notes are on the crystal's structure and ground state.", "In its magnetic order, a distortion strains the crystal by up to 1.7% and shifts atoms by up to 0.08 Å, which is averaged out in the structure that is given.", "Calculated moments can open a gap as narrow as this crystal's in one that is really a metal, as r²SCAN's do in TaSe₂, though a real gap may also be wider."]}, "run_times": {"this_property": ["HSE06 single point with band energies (8 atoms, 108 k-points, bands at 8 k-points, spin-polarised): 84 s on 16 vCPUs (Intel Xeon).", "r²SCAN single point with independent-particle optics, 2 runs (8 atoms, 864 k-points, spin-polarised): 55 s (1 k-point for the optics, 31 empty bands) and 11 min (39 empty bands) on 4 vCPUs (Intel Xeon).", "Together these used 70 vCPU-minutes."]}}